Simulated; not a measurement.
{"formula": "SrMg11Cu", "space_group": "C2/m", "property": "Bader charges", "method": {"name": "r²SCAN, with Bader's analysis of the density", "program": "our DFT code", "known_error": "In our tests on over 100 crystals, our DFT code's and VASP's mean charges of an element differed by 0.01 e in the median, and by about 0.3 e at most, in perchlorates, where our DFT code's match a calculation with all the electrons."}, "notes": ["A Bader charge is not an oxidation state: in a salt it's usually smaller, and in an alloy it also counts how the atoms share the space.", "Our own script averages the atoms' charges, and gives any maximum of the density on a bond between two like atoms of a non-metal or metalloid to those atoms.", "Electrons between the atoms, as in an electride, count as an atom's unless the density has a maximum there."], "caution": "Some of these results are doubtful; see the notes after them.", "structure": {"cell": {"a": 5.731, "b": 14.566, "c": 7.746, "beta": 109.87}, "sites": [["Sr", "2a", 0, 0, 0], ["Mg", "2c", 0, 0, 0.5], ["Mg", "4e", 0.25, 0.25, 0], ["Mg", "8j", 0.0976, 0.3946, 0.2281], ["Mg", "8j", 0.1798, 0.1732, 0.3604], ["Cu", "2d", 0, 0.5, 0.5]], "relaxed_in": "r²SCAN", "starting_structure": "a calculated one from the Alexandria database"}, "values": {"mean_charges_e": {"Sr": 1.25, "Mg": null, "Cu": -4.55}, "mean_basin_volumes_Å3": {"Sr": 22.5, "Mg": 17.3, "Cu": 60.0}, "electrons_outside_the_atoms_per_formula_unit": null}, "ground_state": {"method": "r²SCAN", "program": "our DFT code", "energy_above_hull_meV_per_atom": 30, "magnetic_order": "none"}, "notes_on_the_results": {"notes": ["The density has maxima away from the nuclei, whose 3.07 electrons per formula unit belong to no atom.", "Some are so faint that a small change of the density could remove them. Mg has +0.58 e with them and about +0.30 without, so its charge is not settled.", "The basins leave out 10% of the cell, where the density is under 0.001 electrons per bohr³ or belongs to no atom."]}, "run_times": {"this_property": ["Our DFT code, r²SCAN single point with Bader charges (13 atoms, 375 k-points): 37 s on 16 vCPUs (AMD EPYC)."]}}